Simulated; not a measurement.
{"formula": "Rb4CdPu3O12", "space_group": "Im-3m", "property": "band gap", "method": {"name": "HSE06, without phonons or spin–orbit coupling", "program": "dft", "known_error": "We have no test on such magnets, and in our tests on four magnetic dioxides of actinides HSE06 missed the measured gap by 0.3 eV on average."}, "notes": ["Whether the gap is direct is left open, since the calculated cell is nearly 4 copies of a smaller one, whose bands it folds together.", "HSE06 with spin–orbit coupling isn't set up here for magnets.", "Spin–orbit coupling, which is left out, splits a partly filled f shell, and may change this gap markedly.", "The remaining notes are on the crystal's structure and ground state.", "A partly filled 5f shell has several states in r²SCAN, and a calculation can end in one that is up to 0.1 eV per atom above the lowest, with another gap and another ranking of the magnetic orders.", "r²SCAN puts the filled 5f levels of plutonium too high and the empty ones too low, so the real gap may be much wider than r²SCAN's, as it was by 1.5 to 2 eV in our tests of three dioxides.", "The ground state's two gaps alone don't show whether spin–orbit coupling has inverted the bands.", "r²SCAN can choose the wrong magnetic order, or give one to a crystal that really has none."], "caution": "The crystal's structure or ground state is in some doubt; see the notes after the results.", "values": {"band_gap_eV": 2.0, "gap_type": null, "least_direct_gap_eV": null, "band_gap_with_spin_orbit_eV": null}, "structure": {"cell": {"a": 8.559}, "sites": [["Rb", "8c", 0.25, 0.25, 0.25], ["Cd", "2a", 0, 0, 0], ["Pu", "6b", 0, 0.5, 0.5], ["O", "12d", 0.25, 0, 0.5], ["O", "12e", 0.275, 0, 0]], "relaxed_in": "r²SCAN", "starting_structure": "a calculated one from the Alexandria database"}, "ground_state": {"method": "r²SCAN", "program": "dft", "energy_above_hull_meV_per_atom": 11, "band_gap_eV": 0.37, "band_gap_with_spin_orbit_eV": 0.11, "magnetic_order": "ferromagnetic"}, "notes_on_the_results": {"notes": ["The remaining notes are on the crystal's structure and ground state.", "The ground state's moments on plutonium are the spins alone, without the orbital moments that spin–orbit coupling brings. The real moments on plutonium, and their order, may be quite different, or they may vanish."]}, "run_times": {"this_property": ["HSE06 single point with band energies, 2 runs (20 atoms, 3×3×3 k-mesh, bands at 4 k-points, spin-polarised): 2.4 to 3.6 min each on 16 vCPUs (Intel Xeon).", "PBEsol+U single point, 2 runs (20 atoms, 2×2×2 k-mesh, spin-polarised): 16 to 17 s each on 4 vCPUs (Intel Xeon).", "PBEsol+U search for the lowest filling of the orbitals (20 atoms, 2×2×2 k-mesh, spin-polarised, light settings): 4.6 min on 4 vCPUs (Intel Xeon).", "Together these used 2.0 vCPU-hours."]}}